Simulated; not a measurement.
{"material": "amorphous TeO₂", "defect": "interstitial Cu", "method": "These results are calculated by density functional theory, in the hybrid HSE06 unless a key names another functional. The film is modelled by 6 periodic cells, with no surface, which were chosen from 8 for a low energy and a wide gap. First the learned potential PET-MAD-S 1.6 quenched them from the melt at about 50 K/ps, with springs to keep hot anions from pairing. r²SCAN then aged each by keeping whichever of over 100 local disturbances lowered it, and r²SCAN+rVV10 relaxed it to zero stress. Plain r²SCAN then relaxed its atoms once more. Each site is a random hollow of a cell. The film only relaxes about the defect, and isn't melted or annealed with it, so an impurity that was there during growth may be bonded otherwise. The search can move the defect by a bond or more, and to another place at each charge. Our plane-wave PAW DFT code relaxed each charge at fixed volume and spin, first in r²SCAN (500 eV) from distorted starts and from the neighbouring charges' structures, and then in HSE06 (450 eV) from the best of those, at Γ. Spin–orbit coupling and zero-point motion are left out. Charged cells have Kumagai and Oba's correction, and vertical levels that of Gake et al., both in our own code, with the film's dielectric constants from perturbation theory in r²SCAN, at Γ in one to three of its cells.", "known_error": "In our tests, mostly on vacancies, H and main-group guests in oxides and nitrides, a site's thermodynamic level in HSE06 moved by 0.05 eV in VASP at the same structures (root mean square), by 0.2 in a cell four times as large, and by 0.2 with 60% more starts, which moved a mean of six sites by 0.1. Most hardly moved, and a few by 1 eV or more. Those starts moved HSE06's vertical levels by 0.4 eV, and formation energies in both HSE06 and r²SCAN by 0.2, apart from two sites in Si₃N₄. Where we compared them, HSE06's gaps of such cells lay from about 1.5 eV under measured ones (SiO₂ and AlN) to about 1 over (Nb₂O₅), so whether a level near an edge is in a real film's gap isn't settled.", "check_against_measurements": "In HSE06, eleven vertical levels in amorphous oxides were 0.9 eV from measured absorption, photoemission and detrapping energies (root mean square), which misses our bar of 0.6, though an absorption also has the attraction that these leave out. The error in a change was 1.2 eV, against 2.1 for predicting none. HSE06's thermodynamic levels in two silicate glasses failed against redox potentials in melts: under 80% of pairs were in order, and changes were worse than predicting none. A melt compensates each charge and these cells don't, and the errors follow the defect's charge, by about 1 eV for each unit.", "definitions": "A level is the Fermi level at which two relaxed charges are equal in energy, whatever barrier lies between them. A vertical level keeps the atoms of its first charge, and has no attraction between electron and hole. Each method's edges are its own highest filled and lowest empty levels of the same cell with nothing added. They can be tail states, and they and the film's own traps can lie on the miscoordinated atoms that a fast quench leaves. U is the level at which a charge gains an electron less that at which it loses one. It is given only at sites where every carrier is on or beside the defect, and the spin on the Cu changes in both steps with no bond between anions made or broken, so its mean needn't be the difference of the mean levels. A carrier counts as spread if under about half of it lies in a sphere of 15 atoms' volume. So small a cell can't hold a shallow, hydrogen-like state. A state with no unpaired electron is spin-restricted. Each method has its own state of each charge, which is the lowest that it found, except that one with a spread carrier has to be 0.7 eV lower to count, and one with a carrier trapped elsewhere 0.5 eV. Charges that weren't tried can be lower, as the film itself can trap further carriers. A bond is any contact within 0.45 Å of the covalent radii's sum that no third atom bridges at over 80°. Formation energies have the Fermi level at the method's own valence edge, and exchange atoms with fcc Cu. They leave out what the glass itself gained, where undoing the defect shows a gain. If the Cu held all the change, its formal valence would be the charge. An atom's spin or share is that in its Voronoi cell.", "charges_tried": ["+3", "+2", "+1", "0", "−1"], "site": "6 of 6", "place_angstrom": [1.42, 9.96, 10.33], "the_host_cells_atoms_by_number_of_bonds_in_r2scan": {"O": {"1": 6, "2": 59, "3": 3}, "Te": {"3": 7, "4": 23, "5": 4}}, "structure_before_relaxing_made_from_the_r2scan_host": {"lattice_angstrom": [[11.893, 0.335, 0.009], [0.335, 11.0, 0.235], [0.012, 0.231, 12.333]], "positions_angstrom": {"O1": [7.55, 8.55, 1.08], "O2": [6.77, 0.76, 7.57], "O3": [0.49, 6.57, 5.17], "O4": [11.77, 10.83, 11.58], "O5": [7.14, 11.31, 1.65], "O6": [11.79, 1.25, 8.59], "O7": [9.92, 4.62, 5.18], "O8": [5.36, 3.52, 10.26], "O9": [9.12, 1.61, 8.93], "O10": [6.45, 7.18, 3.12], "O11": [2.31, 1.28, 10.06], "O12": [8.0, 2.45, 2.32], "O13": [5.99, 5.73, 5.47], "O14": [1.18, 7.8, 7.3], "O15": [2.62, 2.95, 5.1], "O16": [5.87, 5.89, 0.74], "O17": [2.37, 4.57, 7.22], "O18": [4.67, 8.47, 11.64], "O19": [0.33, 5.23, 8.66], "O20": [9.49, 1.94, 4.45], "O21": [5.15, 10.5, 9.87], "O22": [4.75, 3.03, 7.01], "O23": [12.02, 5.08, 3.08], "O24": [9.6, 10.71, 3.03], "O25": [7.17, 8.66, 9.95], "O26": [8.67, 8.79, 7.75], "O27": [10.53, 3.58, 7.85], "O28": [7.69, 4.19, 4.2], "O29": [2.49, 6.7, 11.8], "O30": [4.27, 6.38, 3.49], "O31": [3.87, 4.59, 1.78], "O32": [3.88, 9.08, 4.12], "O33": [2.95, 2.08, 1.41], "O34": [7.34, 9.42, 3.81], "O35": [8.97, 10.5, 5.77], "O36": [11.97, 7.04, 1.03], "O37": [1.68, 7.37, 3.15], "O38": [3.4, 7.02, 5.8], "O39": [10.39, 8.61, 10.47], "O40": [5.71, 2.93, 1.18], "O41": [11.02, 10.19, 7.47], "O42": [11.5, 9.58, 4.54], "O43": [5.98, 11.1, 5.32], "O44": [7.02, 6.63, 7.92], "O45": [2.05, 9.34, 12.25], "O46": [8.48, 6.97, 4.86], "O47": [4.93, 9.66, 1.68], "O48": [6.75, 1.27, 10.22], "O49": [10.68, 5.1, 12.23], "O50": [0.17, 1.71, 5.9], "O51": [1.97, 10.31, 7.0], "O52": [6.76, 5.85, 10.38], "O53": [2.38, 4.11, 10.01], "O54": [2.14, 0.41, 4.41], "O55": [8.4, 6.03, 1.86], "O56": [5.5, 9.28, 7.5], "O57": [9.94, 6.26, 7.27], "O58": [1.45, 4.14, 0.64], "O59": [4.45, 5.66, 8.64], "O60": [4.56, 1.49, 11.74], "O61": [11.83, 10.4, 1.81], "O62": [11.96, 3.03, 10.88], "O63": [12.06, 2.37, 2.12], "O64": [8.02, 4.12, -0.04], "O65": [9.77, 2.14, 0.13], "O66": [2.4, 10.34, 2.27], "O67": [8.94, 10.88, 11.44], "O68": [3.01, 8.86, 9.11], "Te69": [5.48, 11.16, 7.09], "Te70": [7.69, 6.2, 12.4], "Te71": [3.32, 7.79, 0.53], "Te72": [5.19, 7.44, 4.88], "Te73": [11.39, 11.17, 3.56], "Te74": [8.03, 11.14, 4.19], "Te75": [7.47, 2.13, 0.58], "Te76": [11.85, 6.94, 3.16], "Te77": [4.01, 3.16, 0.29], "Te78": [0.59, 5.75, 12.0], "Te79": [1.16, 2.48, 9.3], "Te80": [8.04, 5.36, 5.77], "Te81": [1.28, 10.76, 0.58], "Te82": [9.39, 3.54, 3.5], "Te83": [11.35, 5.13, 6.92], "Te84": [6.1, 4.81, 8.95], "Te85": [4.83, 1.62, 9.88], "Te86": [1.46, 3.27, 2.43], "Te87": [3.81, 4.18, 5.95], "Te88": [10.31, 9.65, 11.97], "Te89": [1.27, 9.33, 8.45], "Te90": [10.04, 9.01, 6.4], "Te91": [10.11, 3.62, 11.16], "Te92": [8.23, 7.83, 2.92], "Te93": [1.81, 8.01, 5.26], "Te94": [4.98, 8.68, 9.41], "Te95": [2.32, 5.6, 8.85], "Te96": [10.45, 1.68, 7.33], "Te97": [3.95, 10.72, 3.24], "Te98": [8.3, 7.42, 9.07], "Te99": [8.28, 11.15, 9.47], "Te100": [6.38, 9.96, 0.51], "Te101": [1.98, 1.24, 6.09], "Te102": [5.51, 5.2, 2.56], "Cu103": [1.42, 9.96, 10.33]}}, "gap_in_hse06_ev": 3.91, "gap_in_r2scan_ev": 3.09, "levels": [{"charges": "+3/+2", "above_valence_edge_in_hse06_ev": 0.75, "below_conduction_edge_in_hse06_ev": 3.16, "above_valence_edge_in_r2scan_ev": 0.39, "notes_on_hse06": ["Here a carrier lies mainly on the film's atoms beyond the defect's first neighbours at charge +3, in a trap that the film has anyway or that the defect made."]}, {"charges": "+2/+1", "above_valence_edge_in_hse06_ev": 1.81, "below_conduction_edge_in_hse06_ev": 2.1, "above_valence_edge_in_r2scan_ev": 1.14}, {"charges": "+1/0", "above_valence_edge_in_hse06_ev": 2.84, "below_conduction_edge_in_hse06_ev": 1.07, "above_valence_edge_in_r2scan_ev": 2.34}, {"charges": "0/−1", "above_valence_edge_in_hse06_ev": 2.14, "below_conduction_edge_in_hse06_ev": 1.77, "above_valence_edge_in_r2scan_ev": 1.79}, {"charges": "+1/−1", "above_valence_edge_in_hse06_ev": 2.49, "below_conduction_edge_in_hse06_ev": 1.42, "above_valence_edge_in_r2scan_ev": 2.06}], "vertical_levels": [{"from_charge": "+2", "to_charge": "+1", "above_valence_edge_in_hse06_ev": 3.27, "below_conduction_edge_in_hse06_ev": 0.63}, {"from_charge": "+1", "to_charge": "+2", "above_valence_edge_in_hse06_ev": 0.11, "below_conduction_edge_in_hse06_ev": 3.8}, {"from_charge": "0", "to_charge": "+1", "above_valence_edge_in_hse06_ev": 1.3, "below_conduction_edge_in_hse06_ev": 2.61}, {"from_charge": "0", "to_charge": "−1", "above_valence_edge_in_hse06_ev": 3.91, "below_conduction_edge_in_hse06_ev": 0.0, "notes_on_hse06": ["Here it lies within the conduction band."]}, {"from_charge": "−1", "to_charge": "0", "above_valence_edge_in_hse06_ev": 0.95, "below_conduction_edge_in_hse06_ev": 2.96}], "u_by_charge_in_hse06_ev": {"+1": 1.03, "0": -0.7}, "states_in_hse06": [{"charge": "+3", "unpaired_electrons": 0, "carriers": "some trapped elsewhere in the film", "lowest_of_the_charges_tried_at_fermi_levels": "below 0.75 eV", "formation_energy_in_r2scan_ev": -2.79, "correction_included_in_hse06_ev": 0.82, "bonds_of_the_added_Cu": "O at 1.83, O at 1.83, Te at 3.02 Å", "trapped_pairs": [{"what": "two holes, on a Te that five or six short bonds show to be hexavalent", "mainly_on": [{"atom": "Te94", "from_the_added_atom_angstrom": 3.1, "bonds": "O at 1.86, O at 1.91, O at 1.96, O at 1.97, O at 1.97, O at 1.99 Å"}]}], "other_minima": [{"uncorrected_energy_over_this_in_hse06_ev": -0.05, "unpaired_electrons": 2}, {"uncorrected_energy_over_this_in_hse06_ev": 0.5, "unpaired_electrons": 0, "carriers": "on or beside the defect"}], "unpaired_electrons_tried_in_either_method": [0, 2], "starts": {"HSE06": 5, "r²SCAN": 24}, "largest_force_ev_per_angstrom": 0.024, "relaxed_positions_of_atoms_that_moved_over_0.15_angstrom": {"O2": [6.82, 0.91, 7.46], "O3": [0.9, 6.59, 4.84], "O4": [11.76, 11.0, 11.63], "O5": [7.03, 11.36, 2.13], "O6": [11.87, 0.99, 8.29], "O8": [5.37, 4.06, 10.14], "O9": [9.31, 1.54, 8.77], "O11": [2.12, 1.33, 10.43], "O12": [7.9, 2.54, 2.5], "O13": [5.99, 5.81, 5.6], "O15": [2.15, 3.29, 5.54], "O17": [3.36, 4.7, 7.73], "O18": [5.39, 8.62, 11.61], "O19": [0.62, 5.16, 8.49], "O21": [5.95, 10.69, 9.99], "O22": [4.74, 2.71, 6.45], "O25": [7.42, 8.46, 9.97], "O26": [8.99, 8.89, 7.78], "O27": [10.78, 3.49, 7.69], "O29": [2.14, 6.66, 11.98], "O31": [3.8, 4.73, 1.86], "O35": [9.04, 10.38, 5.66], "O36": [11.52, 6.89, 0.93], "O37": [1.74, 7.21, 2.43], "O38": [3.49, 7.2, 5.97], "O39": [10.42, 8.95, 10.25], "O40": [5.59, 2.94, 1.41], "O41": [11.19, 10.15, 7.2], "O43": [5.92, 10.82, 5.41], "O44": [7.42, 6.82, 7.82], "O45": [1.88, 9.27, 12.5], "O47": [4.8, 9.58, 1.6], "O48": [7.05, 1.9, 9.99], "O49": [10.35, 5.05, 12.18], "O50": [0.18, 1.51, 5.74], "O52": [7.63, 5.59, 10.05], "O53": [2.31, 4.05, 10.16], "O54": [2.55, 0.74, 4.46], "O56": [5.86, 9.24, 7.77], "O57": [10.1, 6.22, 7.3], "O58": [1.24, 4.09, 0.67], "O59": [5.16, 6.91, 9.42], "O60": [4.8, 1.87, 11.64], "O62": [11.75, 3.19, 10.88], "O64": [7.9, 3.99, 0.04], "O65": [9.66, 2.06, 0.34], "O66": [2.36, 10.39, 2.43], "O67": [8.89, 11.07, 11.37], "O68": [3.68, 9.09, 9.51], "Te70": [7.77, 6.09, 12.53], "Te71": [2.84, 7.58, 0.9], "Te74": [7.91, 11.13, 4.11], "Te75": [7.23, 1.93, 0.89], "Te76": [11.9, 6.94, 2.98], "Te77": [4.03, 3.33, 0.37], "Te78": [0.26, 5.57, 11.99], "Te79": [1.1, 2.57, 9.52], "Te81": [1.23, 10.79, 0.74], "Te83": [11.31, 5.04, 6.61], "Te84": [6.26, 5.46, 8.82], "Te85": [5.17, 2.2, 9.83], "Te88": [10.27, 9.85, 11.85], "Te89": [0.9, 9.64, 8.25], "Te90": [10.07, 8.92, 6.18], "Te91": [9.72, 3.46, 11.29], "Te93": [1.89, 8.11, 5.46], "Te94": [5.52, 8.86, 9.66], "Te95": [2.31, 5.6, 9.03], "Te96": [10.46, 1.65, 7.14], "Te98": [8.79, 7.45, 9.02], "Te99": [8.21, 11.33, 9.41], "Te100": [6.24, 9.73, 0.43], "Cu103": [3.07, 10.72, 10.05]}}, {"charge": "+2", "unpaired_electrons": 1, "carriers": "on or beside the defect", "lowest_of_the_charges_tried_at_fermi_levels": "above 0.75 eV and below 1.81 eV", "formation_energy_in_r2scan_ev": -2.4, "correction_included_in_hse06_ev": 0.51, "bonds_of_the_added_Cu": "O at 1.85, O at 1.90, O at 2.00, O at 2.04 Å", "atoms_with_most_spin": [{"atom": "Cu103", "spin": 0.75}], "other_minima": [{"uncorrected_energy_over_this_in_hse06_ev": 0.06, "unpaired_electrons": 1}], "unpaired_electrons_tried_in_either_method": [1], "starts": {"HSE06": 2, "r²SCAN": 23}, "largest_force_ev_per_angstrom": 0.036, "relaxed_positions_of_atoms_that_moved_over_0.15_angstrom": {"O1": [7.61, 8.66, 1.17], "O2": [6.6, 0.73, 7.84], "O4": [12.21, 11.19, 11.66], "O5": [6.94, 11.35, 1.7], "O7": [9.87, 4.78, 5.12], "O8": [5.82, 3.36, 10.25], "O10": [6.59, 7.09, 3.05], "O12": [7.97, 2.38, 2.45], "O14": [1.52, 7.72, 7.38], "O15": [2.59, 2.85, 4.97], "O16": [6.35, 5.85, 0.68], "O17": [2.62, 4.57, 7.05], "O18": [4.79, 8.32, 11.66], "O19": [0.56, 5.13, 8.54], "O20": [9.34, 2.08, 4.68], "O21": [5.12, 10.45, 10.09], "O22": [4.84, 2.87, 6.74], "O24": [9.48, 10.73, 3.25], "O25": [6.97, 8.51, 9.93], "O26": [8.5, 8.67, 7.73], "O28": [7.67, 4.34, 4.12], "O30": [4.36, 6.4, 3.25], "O31": [4.08, 4.81, 1.35], "O32": [3.62, 9.09, 3.96], "O33": [3.03, 2.38, 1.3], "O38": [3.4, 6.94, 5.56], "O39": [11.58, 8.43, 10.95], "O40": [5.79, 2.97, 1.04], "O41": [10.95, 9.87, 7.49], "O42": [11.57, 9.4, 4.22], "O43": [5.99, 11.0, 5.47], "O45": [2.22, 9.29, 12.33], "O46": [8.4, 7.09, 4.94], "O48": [6.94, 0.93, 10.45], "O49": [10.46, 5.34, 11.82], "O51": [1.75, 10.35, 6.98], "O52": [7.25, 5.6, 10.18], "O53": [2.61, 3.89, 9.77], "O54": [1.97, 0.33, 4.39], "O55": [8.83, 6.12, 1.89], "O56": [5.38, 9.3, 7.63], "O57": [10.1, 6.38, 7.35], "O58": [1.3, 4.34, 0.6], "O59": [4.65, 5.5, 8.83], "O61": [11.63, 11.22, 1.96], "O62": [12.12, 3.37, 10.69], "O63": [12.52, 2.6, 2.41], "O64": [8.3, 3.93, 0.16], "O65": [10.67, 2.36, 0.45], "O66": [2.28, 10.77, 2.08], "O67": [9.54, 10.56, 11.1], "O68": [2.84, 9.33, 9.4], "Te70": [8.23, 6.05, 12.48], "Te72": [5.13, 7.42, 4.7], "Te73": [11.23, 11.16, 3.84], "Te74": [7.9, 11.13, 4.39], "Te75": [7.43, 2.02, 0.75], "Te77": [4.14, 3.24, 0.06], "Te78": [0.61, 6.13, 11.87], "Te81": [0.99, 12.03, 1.08], "Te84": [6.32, 4.65, 8.83], "Te85": [5.15, 1.51, 9.9], "Te86": [1.76, 3.8, 2.36], "Te87": [3.89, 4.02, 5.7], "Te88": [11.0, 9.8, 12.07], "Te89": [1.14, 9.25, 8.38], "Te90": [9.84, 8.83, 6.43], "Te91": [10.24, 3.56, 11.26], "Te95": [2.56, 5.47, 8.74], "Te97": [3.74, 10.78, 3.22], "Te98": [8.17, 7.28, 9.12], "Te99": [8.46, 11.04, 9.45], "Te102": [5.66, 5.25, 2.37], "Cu103": [2.17, 10.46, 10.9]}}, {"charge": "+1", "unpaired_electrons": 0, "carriers": "on or beside the defect", "lowest_of_the_charges_tried_at_fermi_levels": "above 1.81 eV and below 2.49 eV", "formation_energy_in_r2scan_ev": -1.26, "correction_included_in_hse06_ev": 0.2, "bonds_of_the_added_Cu": "O at 1.87, O at 1.91, O at 2.16 Å", "other_minima": [{"uncorrected_energy_over_this_in_hse06_ev": 0.3, "unpaired_electrons": 0}], "unpaired_electrons_tried_in_either_method": [0, 2], "starts": {"HSE06": 3, "r²SCAN": 21}, "largest_force_ev_per_angstrom": 0.032, "relaxed_positions_of_atoms_that_moved_over_0.15_angstrom": {"O2": [6.65, 0.86, 7.74], "O3": [0.93, 6.84, 4.66], "O4": [11.9, 10.51, 11.61], "O7": [9.91, 4.49, 5.27], "O8": [5.54, 3.52, 10.26], "O14": [1.06, 7.82, 7.14], "O18": [4.75, 8.33, 11.48], "O20": [9.64, 1.88, 4.35], "O21": [4.99, 10.41, 9.81], "O23": [11.91, 5.45, 2.85], "O27": [10.72, 3.61, 7.85], "O29": [2.37, 6.75, 11.69], "O33": [2.92, 2.23, 1.52], "O35": [8.8, 10.57, 5.81], "O36": [11.65, 7.13, 0.65], "O37": [1.92, 7.27, 2.15], "O38": [3.47, 7.2, 5.94], "O41": [10.82, 10.36, 7.54], "O42": [11.47, 10.01, 4.87], "O45": [2.37, 9.45, 12.32], "O48": [6.81, 1.15, 10.32], "O49": [10.58, 5.14, 12.04], "O54": [2.33, 0.3, 4.58], "O56": [5.7, 9.27, 7.47], "O58": [1.34, 4.26, 0.59], "O61": [11.83, 10.19, 1.89], "O63": [11.99, 2.73, 2.43], "O66": [2.33, 10.39, 2.42], "O67": [9.1, 10.87, 11.32], "O68": [2.73, 8.77, 9.28], "Te71": [3.35, 7.63, 0.49], "Te73": [11.25, 11.32, 3.55], "Te76": [12.1, 7.32, 2.73], "Te78": [0.48, 5.76, 11.81], "Te81": [1.24, 10.6, 0.71], "Te85": [5.01, 1.7, 9.93], "Te86": [1.38, 3.65, 2.46], "Te89": [1.09, 9.31, 8.52], "Te90": [10.0, 9.2, 6.34], "Te93": [1.92, 8.24, 5.45], "Te94": [5.18, 8.56, 9.51], "Cu103": [2.84, 10.53, 10.03]}}, {"charge": "0", "unpaired_electrons": 1, "carriers": "on or beside the defect", "formation_energy_in_r2scan_ev": 1.08, "bonds_of_the_added_Cu": "O at 1.89, O at 1.96, O at 2.08, Te at 2.48 Å", "atoms_with_most_spin": [{"atom": "Te89", "spin": 0.34, "from_the_added_atom_angstrom": 2.5, "bonds": "O at 1.93, O at 1.95, Cu at 2.48 Å"}, {"atom": "Cu103", "spin": 0.34}, {"atom": "O68", "spin": 0.14, "from_the_added_atom_angstrom": 2.0, "bonds": "Te at 1.95, Cu at 1.96, Te at 2.28 Å"}], "unpaired_electrons_tried_in_either_method": [1], "starts": {"HSE06": 1, "r²SCAN": 24}, "largest_force_ev_per_angstrom": 0.033, "relaxed_positions_of_atoms_that_moved_over_0.15_angstrom": {"O2": [6.67, 0.79, 7.76], "O3": [1.02, 6.58, 4.48], "O4": [11.85, 10.49, 11.69], "O6": [11.7, 1.39, 8.63], "O8": [5.56, 3.53, 10.24], "O11": [2.27, 1.43, 10.16], "O14": [1.06, 7.19, 7.05], "O15": [2.58, 2.61, 5.29], "O18": [4.74, 8.36, 11.5], "O20": [9.62, 1.9, 4.37], "O21": [4.93, 10.42, 9.81], "O23": [11.86, 5.36, 2.67], "O27": [10.68, 3.68, 7.77], "O29": [2.37, 6.77, 11.68], "O31": [3.93, 4.72, 1.7], "O32": [3.96, 8.94, 4.09], "O33": [2.91, 2.25, 1.47], "O35": [8.81, 10.55, 5.82], "O36": [11.66, 7.14, 0.59], "O37": [1.91, 7.24, 2.07], "O38": [3.54, 7.0, 5.95], "O39": [10.22, 8.55, 10.48], "O41": [10.73, 10.45, 7.67], "O42": [11.44, 9.91, 4.9], "O45": [2.36, 9.46, 12.35], "O48": [6.77, 1.13, 10.35], "O49": [10.59, 5.15, 12.02], "O50": [0.13, 1.43, 5.92], "O51": [1.68, 9.99, 7.14], "O52": [6.88, 5.83, 10.3], "O54": [2.28, 0.05, 4.7], "O58": [1.39, 4.25, 0.54], "O61": [11.82, 10.19, 1.95], "O62": [11.96, 3.21, 10.78], "O63": [12.04, 2.63, 2.32], "O66": [2.32, 10.39, 2.45], "O68": [2.81, 8.76, 9.38], "Te71": [3.31, 7.62, 0.53], "Te73": [11.28, 11.27, 3.64], "Te76": [12.09, 7.23, 2.69], "Te78": [0.49, 5.75, 11.77], "Te81": [1.23, 10.61, 0.76], "Te83": [11.39, 5.32, 6.96], "Te85": [5.0, 1.73, 9.91], "Te86": [1.39, 3.58, 2.39], "Te87": [3.76, 3.94, 5.92], "Te88": [10.24, 9.53, 12.02], "Te89": [1.05, 9.42, 8.88], "Te90": [10.02, 9.22, 6.47], "Te93": [1.87, 7.92, 5.56], "Te94": [5.07, 8.55, 9.56], "Te101": [1.89, 0.9, 6.29], "Cu103": [2.87, 10.59, 10.07]}}, {"charge": "−1", "unpaired_electrons": 0, "carriers": "on or beside the defect", "lowest_of_the_charges_tried_at_fermi_levels": "above 2.49 eV", "formation_energy_in_r2scan_ev": 2.86, "correction_included_in_hse06_ev": -0.09, "bonds_of_the_added_Cu": "O at 1.93, O at 2.03, Te at 2.40 Å", "unpaired_electrons_tried_in_either_method": [0], "starts": {"HSE06": 1, "r²SCAN": 22}, "largest_force_ev_per_angstrom": 0.018, "relaxed_positions_of_atoms_that_moved_over_0.15_angstrom": {"O2": [6.66, 0.78, 7.74], "O3": [1.06, 6.73, 4.58], "O4": [11.91, 10.51, 11.72], "O8": [5.6, 3.57, 10.25], "O11": [2.56, 2.02, 10.61], "O14": [1.15, 7.27, 7.13], "O15": [2.5, 2.84, 5.25], "O18": [4.55, 8.32, 11.45], "O21": [4.87, 10.46, 9.85], "O23": [11.89, 5.42, 2.85], "O24": [9.6, 10.59, 3.15], "O25": [7.3, 8.72, 10.04], "O27": [10.78, 3.56, 7.79], "O29": [2.15, 6.95, 11.7], "O31": [3.9, 4.74, 1.65], "O33": [2.9, 2.25, 1.43], "O35": [8.82, 10.5, 5.8], "O36": [11.53, 7.15, 0.75], "O37": [1.86, 7.32, 2.12], "O38": [3.57, 7.07, 5.95], "O39": [10.41, 8.39, 10.61], "O41": [10.73, 10.38, 7.65], "O42": [11.53, 9.91, 4.89], "O45": [2.42, 9.58, 12.44], "O48": [6.9, 1.13, 10.31], "O49": [10.48, 5.17, 12.05], "O50": [0.19, 1.39, 5.8], "O51": [1.9, 10.18, 7.2], "O52": [6.91, 5.89, 10.31], "O53": [2.2, 4.5, 10.02], "O54": [2.55, 0.2, 4.79], "O57": [9.83, 6.17, 7.21], "O58": [1.3, 4.38, 0.56], "O59": [4.43, 5.79, 8.76], "O60": [4.83, 1.56, 11.78], "O61": [11.85, 10.22, 1.97], "O62": [11.91, 3.2, 10.87], "O63": [11.99, 2.71, 2.3], "O66": [2.3, 10.55, 2.53], "O67": [9.16, 10.83, 11.32], "O68": [3.03, 8.51, 9.0], "Te73": [11.31, 11.27, 3.65], "Te76": [12.08, 7.3, 2.81], "Te78": [0.36, 5.88, 11.81], "Te79": [1.34, 2.87, 9.5], "Te81": [1.24, 10.69, 0.79], "Te84": [6.1, 5.02, 8.82], "Te85": [5.13, 1.77, 9.92], "Te86": [1.36, 3.65, 2.38], "Te88": [10.31, 9.5, 12.04], "Te89": [1.47, 9.81, 9.07], "Te90": [10.01, 9.16, 6.47], "Te93": [1.94, 8.06, 5.64], "Te95": [2.08, 5.95, 8.64], "Te99": [8.43, 11.09, 9.46], "Te101": [1.94, 1.08, 6.32], "Cu103": [3.02, 11.17, 10.28]}}]}